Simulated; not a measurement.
{"formula": "Ni2Rh4IrPt", "space_group": "P4/mmm", "property": "magnetic moments under pressure", "method": {"name": "r²SCAN, from cells of slightly less and more volume with the shape and atoms relaxed, at 0 K", "program": "dft", "known_error": "In our tests of r²SCAN on three strongly magnetic metals, the net moment's fall with pressure was within 12% of the measured one in two of them, but three times too small in YFe₂, and in 29 crystals whose d ln m/d ln V was 1 or more, another meta-GGA found no magnetic order in half, and typically differed by a factor of two in the rest."}, "notes": ["The values leave out spin–orbit coupling.", "The remaining notes are on the crystal's structure and ground state.", "r²SCAN can give a metal moments that are too large, or that the real one lacks, and can choose the wrong order."], "structure": {"cell": {"a": 3.757, "c": 7.561}, "sites": [["Ni", "1a", 0, 0, 0], ["Ni", "1d", 0.5, 0.5, 0.5], ["Rh", "4i", 0, 0.5, 0.255], ["Ir", "1b", 0, 0, 0.5], ["Pt", "1c", 0.5, 0.5, 0]], "relaxed_in": "r²SCAN", "starting_structure": "a calculated one from the Alexandria database"}, "values": {"log_moment_slope_with_log_volume": 4.12, "hydrostatic_bulk_modulus_GPa": 254}, "ground_state": {"method": "r²SCAN", "program": "dft", "energy_above_hull_meV_per_atom": 35, "magnetic_order": "ferromagnetic"}, "notes_on_the_results": {"notes": ["With 2% less and more volume (steps of 0.02 in ln V), and the shape and atoms relaxed, in the same magnetic order, the pressure changes by +5.34 and −4.80 GPa, which is a bulk modulus of 254 GPa. Each 1% of volume changes a by 0.32% and c by 0.37%.", "The integral of the spin density's size, which is 0.56 μB per atom, changes by −8.38% when squeezed and by +8.09% when stretched, so d ln m/d ln V is 4.12. The net moment changes by −0.326 and +0.314 μB per formula unit."]}, "run_times": {"this_property": ["r²SCAN relaxation in a fixed cell, 5 runs (8 atoms, 800 k-points, spin-polarised): from 9 s (1 step) to 24 s (3 steps) on 16 vCPUs (AMD EPYC), summing to 90 s."]}}